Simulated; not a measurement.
{"property": "capture of carriers at a defect's level", "host": "Hf₀.₅Zr₀.₅O₂ in hafnia's polar orthorhombic form, with Hf and Zr in alternate (001) planes", "formula": "HfZrO4", "space_group": "Pc", "defect": "Al on a site of Zr next to La on a site of Hf", "symbol": "Al_Zr–La_Hf", "level": "(-1/-2)", "series": ["Capture at the levels of Al_Zr–La_Hf in Hf₀.₅Zr₀.₅O₂ in hafnia's polar orthorhombic form, with Hf and Zr in alternate (001) planes", "Capture at the (-1/-2) level of Al_Zr in Hf₀.₅Zr₀.₅O₂ in hafnia's polar orthorhombic form, with Hf and Zr in alternate (001) planes, alone and with a neighbouring defect", "Capture at the (-1/-2) level of La_Hf in Hf₀.₅Zr₀.₅O₂ in hafnia's polar orthorhombic form, with Hf and Zr in alternate (001) planes, alone and with a neighbouring defect"], "method": "Every value is calculated by DFT, and not measured, in our plane-wave PAW DFT code. Each is under its method's name: the screened hybrid HSE06; DD-r²SCAN, which is r²SCAN with a share of 1/ε∞ = 0.205 of unscreened exact exchange; the middle-range hybrid HISS; or plain r²SCAN, whose gap is too narrow. The cell has 144 sites, on r²SCAN's lattice, with one mean-value k-point and smooth cutoffs centred on 510 eV (HSE06 and HISS) and 540 eV (DD-r²SCAN and r²SCAN). Each charge's start came from a search of many sites, shapes and spins in r²SCAN and HSE06, on an earlier build. HSE06 relaxed those starts. To find two states that a downhill path joins, one charge's structure is then given the other charge and relaxed. Each method relaxed both states at those spins, and followed each along the line through the minima, with closed shells kept unpolarised. Lower electronic states were searched for at both minima's structures, and not at the other points. The points take a looser SCF tolerance than the default, which moved a test's energy by under 0.2 meV. Where the carrier leaves its orbital on the defect, the difference of the two curves is extended as a straight line. Levels have Kumagai and Oba's correction (Phys. Rev. B 89, 195205), and count from that method's own band edges. The ions beyond the cell are added, as a second vibration that a point charge displaces, to the relaxation energies, Huang–Rhys factors, light, barriers and cross-sections. Cross-sections follow Alkauskas, Yan and Van de Walle (Phys. Rev. B 90, 075202), on each method's anharmonic curves. All take HSE06's electron–phonon coupling with the bands within 26 meV of the edge, uncorrected for the cell's charge, and a point charge's Sommerfeld factor at HSE06's harmonic mean mass. That analysis is by our own code. There is no spin–orbit coupling, dispersion term, vibrational entropy or narrowing of the gap by vibrations.", "lab_check": {"result": "This kind missed most of the marks that were set before it was compared with measurements. Only its levels passed. The figures are HSE06's, mostly for Si, Ge and GaN, and no gate oxide or silicon nitride was checked.", "levels": "Passed in HSE06 and DD-r²SCAN, and missed in the other two. 55 of 57 were found, and missed by 0.13 eV on average (10% of the gap), and by up to 0.67. DD-r²SCAN's missed by 0.13, HISS's by 0.18 and r²SCAN's by 0.28. Differences within a host missed by 0.14 eV, which is 90% of their mean size, though those over 0.2 eV had the right sign in 93% of pairs. The only three in oxides (Ga₂O₃ and ZnO) were all about 0.4 eV too shallow (34 to 71% of their depth). HSE06's gaps of GaN and AlN are 8% too narrow, and the other hybrids' 5 to 16% too wide. Oxides' gaps may be further off.", "relaxation_energies": "Missed. 20 were too large by 0.17 eV on average (53% of the measured mean), as an offset and not a factor, and the other hybrids' were larger still. In GaN about 0.07 eV of that comes from how the measured ones are defined. Changes within a host were good to 28%, and those over 0.1 eV had the right sign in 96% of pairs. Ten phonon energies were 37% too low, largely as they leave out the ions beyond the cell.", "light": "Missed. All 16 energies were too low, by 0.45 eV on average (17%; DD-r²SCAN's missed by 12% and HISS's by 11%) and by up to 1.3 in ZnO, though changes over 0.2 eV within a host all had the right sign. Ten widths in GaN were within 11% on average, but their order was unreliable.", "cross_sections": "Missed badly. 30 of 44 got a value. The 16 that release under three times their relaxation energy were off by a median factor of 10, and by up to 10⁵. The other 14 were off by a median factor of about 6,000, and by up to 10¹⁰ or more, nearly all too low, as were all 7 at attractive centres.", "barriers": "Missed. The cross-sections' own had a value for only 11, which missed by 0.02 eV on average, or as much as their size. Of the 16 classical barriers on the curves, 8 were under 0.1 eV, and the rest were 0.12 to 2.3 eV. So a high barrier or a small cross-section here doesn't show that the real capture is slow."}, "known_error": "A random sample, of 69 levels of 25 defects, was repeated in HSE06 in a cell about twice as large, at one k-point. In gaps over 2 eV the levels moved by 0.3% of the gap on average, the relaxation energies by 1.5% of their mean and the barriers by 5% of theirs. In narrower gaps those were 1.3%, 7% and 27%, the last mostly in a few cases. Cross-sections typically moved under twofold, but at worst by over 10⁵ (in Ge). By the later, fuller set of those repeats, about one in nine distances between the minima, and one in seven Huang–Rhys factors, moved by 10% or more. Searching 26 crossings in all coordinates changed their barriers by about 20% of their mean, and lowered 5 by over 0.1 eV. In a small cell, VASP's HSE06 repeated 172 sums of the two relaxation energies to 0.3% of their mean in the wider gaps, and to 0.5% in the narrower. In one more it ended in another electronic state, and was 55% higher. A barrier that rests on an extended curve is rough. Searching 61 defects again, with three times the random moves, found a lower state at 7 of their 183 stable charges (4%).", "definitions": "Q is the mass-weighted distance along the straight line from the higher charge's minimum (x = 0) to the lower's (x = 1). A charge's relaxation energy is its energy at the other's structure above its own minimum. Its phonon energy is from the cell's curvature along Q about that minimum, and its Huang–Rhys factor counts the phonons in its relaxation. A barrier on the curves is the least classical energy at which the two states meet, with the carrier at its band's edge. Tunnelling or a crossing off the line can make a real activation energy far lower, and a repulsive centre's field adds to it. Marcus's is (released − λ)²/4λ, for the mean relaxation energy λ, where the two are within twofold. A capture is inverted if it releases more than the final charge's relaxation energy. Light's energies are vertical ones, between the level and that band's edge. They're given where they lie in the gap and both charges keep the carrier on the defect, and don't show that it glows. A width is at half height, for a Gaussian. It takes one vibration along the line for all those in the cell, and so is narrower than they would give wherever soft and stiff ones both take part. A cross-section is for direct capture by many phonons alone, into one final structure, and is the coefficient over √(3kT/m), with the density-of-states mass. It leaves out capture through excited or hydrogen-like states, other vibrations, Auger capture and light, so a real one can be far larger. The carrier is taken to be in its band, though many oxides trap holes by themselves. A host's atom between the sites, with an empty site beside it, has sometimes just swung aside by about 1 Å, with its bonds whole. A small v is a vacancy.", "notes_with_values_in_HSE06_unless_they_name_another_method": ["In this host HSE06 traps a hole with no defect, about 0.35 eV from its band's edge. So a defect binds one only by as much as its level is deeper than that.", "Some of these results are doubtful; see the notes after them."], "band_gap_eV": {"HSE06": 5.62, "DD-r²SCAN": 6.33, "HISS": 6.49, "r²SCAN": 4.47}, "level_above_valence_band_eV": {"HSE06": 1.2, "DD-r²SCAN": 1.6, "HISS": 1.74, "r²SCAN": 0.49}, "distance_between_the_minima_u½Å": {"HSE06": 4.06, "DD-r²SCAN": 4.24, "HISS": 4.24, "r²SCAN": 3.91}, "longest_move_of_an_atom_Å": {"HSE06": 0.34, "DD-r²SCAN": 0.36, "HISS": 0.36, "r²SCAN": 0.35}, "part_of_each_relaxation_energy_from_ions_beyond_the_cell_eV": 0.29, "states": [{"charge": -1, "net_spin_μB": 1, "structure_in_HSE06": "One Al lies 0.37 Å from a 7-fold site of Zr, with 6 O at 1.90 to 2.04 Å. One La lies on a 7-fold site of Hf, with 8 O at 2.21 to 2.93 Å. Those two atoms are 3.85 Å apart.", "relaxation_is_a_rough_one_from_an_extended_curve_in": "HSE06, DD-r²SCAN and r²SCAN", "relaxation_energy_eV": {"HSE06": 1.32, "DD-r²SCAN": 1.46, "HISS": 1.6, "r²SCAN": 0.97}, "phonon_energy_meV": {"HSE06": 29, "DD-r²SCAN": 29, "HISS": 31, "r²SCAN": 26}, "Huang_Rhys_factor": {"HSE06": 39.0, "DD-r²SCAN": 43.0, "HISS": 47.0, "r²SCAN": 30.0}}, {"charge": -2, "net_spin_μB": 0, "structure_in_HSE06": "One Al lies 0.48 Å from a 7-fold site of Zr, with 5 O at 1.82 to 2.02 Å. One La lies on a 7-fold site of Hf, with 8 O at 2.21 to 2.93 Å. Those two atoms are 3.64 Å apart.", "relaxation_energy_eV": {"HSE06": 1.49, "DD-r²SCAN": 1.57, "HISS": 1.65, "r²SCAN": 1.3}, "phonon_energy_meV": {"HSE06": 28, "DD-r²SCAN": 28, "HISS": 29, "r²SCAN": 27}, "Huang_Rhys_factor": {"HSE06": 46.0, "DD-r²SCAN": 49.0, "HISS": 51.0, "r²SCAN": 42.0}}], "electron_capture": {"reaction": "Al_Zr–La_Hf(-1) + e⁻ → Al_Zr–La_Hf(-2)", "centre": "repulsive", "energy_released_eV": {"HSE06": 4.42, "DD-r²SCAN": 4.73, "HISS": 4.76, "r²SCAN": 3.98}, "barrier_on_the_curves_eV": {"HSE06": "over 2.5", "DD-r²SCAN": "over 2.5", "HISS": "over 2.5", "r²SCAN": "over 2.5"}, "Marcus's_barrier_eV": {"HSE06": 1.61, "DD-r²SCAN": 1.71, "HISS": 1.5, "r²SCAN": 1.77}, "emitted_light_eV": {"HSE06": 2.93, "DD-r²SCAN": 3.16, "HISS": 3.1, "r²SCAN": 2.67}, "its_width_at_0_K_eV": {"HSE06": 0.51, "DD-r²SCAN": 0.51, "HISS": 0.53, "r²SCAN": 0.49}, "absorbed_light_that_frees_the_carrier_eV": {"HISS": 6.36}, "direct_multiphonon_cross_section_at_300_K_cm²": {"HSE06": "under 1e-24", "DD-r²SCAN": "under 1e-24", "HISS": "under 1e-24", "r²SCAN": "under 1e-24"}, "in_HSE06": {"coupling_eV_per_u½Å": 0.011, "coupling_taken_at": "Al_Zr–La_Hf(-1)", "Sommerfeld_factor_at_300_K": 0.015}}, "hole_capture": {"reaction": "Al_Zr–La_Hf(-2) + h⁺ → Al_Zr–La_Hf(-1)", "centre": "attractive", "energy_released_eV": {"HSE06": 1.2, "DD-r²SCAN": 1.6, "HISS": 1.74, "r²SCAN": 0.49}, "barrier_rests_on_an_extended_curve_in": "HSE06, DD-r²SCAN, HISS and r²SCAN", "barrier_on_the_curves_eV": {"HSE06": 0.0, "DD-r²SCAN": 0.01, "HISS": 0.0, "r²SCAN": 0.07}, "Marcus's_barrier_eV": {"HSE06": 0.01, "DD-r²SCAN": 0.0, "HISS": 0.0, "r²SCAN": 0.09}, "emitted_light_eV": {"HISS": 0.14}, "absorbed_light_that_frees_the_carrier_eV": {"HSE06": 2.69, "DD-r²SCAN": 3.17, "HISS": 3.39, "r²SCAN": 1.79}, "doubts_on_the_cross_section": "A value over 1.7e-14 cm² passes what s-wave scattering allows at 300 K, so it only shows that the capture is very fast.", "direct_multiphonon_cross_section_at_300_K_cm²": {"HSE06": 4.1e-13, "DD-r²SCAN": 4.4e-13, "HISS": 4.5e-13, "r²SCAN": 3.4e-14}, "its_range_among_the_hybrids_in_decades": 0.0, "in_HSE06": {"coupling_eV_per_u½Å": 0.022, "coupling_taken_at": "Al_Zr–La_Hf(-1)", "Sommerfeld_factor_at_300_K": 18.0, "coefficient_at_300_K_cm³_per_s": 3e-06, "cross_section_cm²": {"150 K": 9.3e-13, "450 K": 2.4e-13}, "its_activation_energy_near_300_K_eV": -0.03}}, "agreement_between_methods": {"the_level_lies": {"in the gap's lower half": "HSE06, DD-r²SCAN, HISS and r²SCAN"}, "the_lower_barrier_on_the_curves_is": {"the hole's": "HSE06, DD-r²SCAN, HISS and r²SCAN"}, "the_electron's_capture_is": {"inverted": "HSE06, DD-r²SCAN, HISS and r²SCAN"}, "the_hole's_capture_is": {"not inverted": "HSE06 and r²SCAN", "inverted": "DD-r²SCAN and HISS"}, "range_of_λ_among_the_hybrids_as_percent_of_its_mean": 15}, "atoms_in_HSE06": {"orbital_that_takes_the_carrier": "By Löwdin's projections at x = 0.5 and one k-point, which can make like atoms differ, it has 63% on O1 (mostly p), 11% on O13 (mostly p) and 9% on O6 (mostly p), and 3% on the half of the atoms that is furthest from the defect.", "bonds_and_near_distances_that_change_most_Å_from_-1_to_-2": ["O5–Al1 2.015 → 2.645", "Zr2–O1 2.362 → 2.048", "Zr1–O5 2.344 → 2.152", "Zr3–O13 2.258 → 2.156", "Zr2–O14 2.317 → 2.413", "O5–Hf1 2.222 → 2.130"], "columns": "atom | place at x = 0, in Å from the defect's middle | move to x = 1, in Å | moments at x = 0 and 1, in μB | Bader charges likewise", "nearest_atoms": ["Al1 | -0.24 1.32 1.38 | 0.12 -0.28 0.14 | 0.01 0.00 | 2.59 2.58", "La1 | 0.24 -1.32 -1.38 | 0.00 0.07 0.10 | 0.01 0.00 | 2.19 2.19", "O1 | 0.92 0.01 0.62 | 0.00 -0.28 0.19 | 0.75 0.00 | -0.95 -1.49", "O2 | -0.58 0.26 2.93 | 0.00 -0.03 0.15 | 0.01 0.00 | -1.47 -1.50", "O3 | -1.30 2.56 2.39 | 0.07 -0.08 -0.08 | 0.00 0.00 | -1.47 -1.47", "O4 | 1.24 2.24 2.25 | 0.06 -0.09 0.04 | 0.01 0.00 | -1.47 -1.48", "O5 | -0.93 2.53 -0.07 | -0.20 0.21 -0.16 | 0.00 0.00 | -1.47 -1.39", "O6 | -1.58 0.17 0.37 | -0.03 0.09 0.04 | 0.08 0.00 | -1.42 -1.47", "O7 | -0.70 0.42 -2.37 | 0.00 0.03 0.02 | 0.00 0.00 | -1.35 -1.36", "O8 | -1.14 -2.57 -0.02 | -0.03 0.01 0.00 | 0.00 0.00 | -1.37 -1.37", "O9 | 2.18 -0.31 -2.29 | 0.01 0.00 0.03 | 0.00 0.00 | -1.36 -1.37", "O10 | 1.48 -2.89 -2.73 | -0.01 0.02 0.02 | 0.00 0.00 | -1.39 -1.39", "O11 | 1.66 -2.75 -0.03 | -0.01 -0.05 0.00 | 0.00 0.00 | -1.38 -1.38", "O12 | -1.38 -2.56 -2.73 | 0.01 0.02 0.01 | 0.00 0.00 | -1.38 -1.38", "Zr1 | -2.61 3.63 1.13 | 0.01 -0.03 -0.04 | 0.00 0.00 | 2.73 2.74", "Hf1 | -2.25 1.32 -1.39 | -0.02 0.05 -0.02 | 0.00 0.00 | 2.77 2.77", "Zr2 | 2.68 -1.43 1.22 | -0.07 0.08 -0.02 | 0.00 0.00 | 2.71 2.71", "O13 | 3.40 0.25 0.36 | 0.12 0.01 -0.02 | 0.09 0.00 | -1.33 -1.38", "O14 | 4.25 -2.43 -0.16 | 0.00 -0.01 -0.03 | 0.00 0.00 | -1.39 -1.39", "Zr3 | 5.27 1.26 1.12 | 0.01 0.00 -0.02 | 0.00 0.00 | 2.73 2.73"]}, "curves_in_HSE06": {"columns": "x | Q in u½Å | the cell's energy in eV above its own minimum, of Al_Zr–La_Hf(-1) | of Al_Zr–La_Hf(-2). Brackets mark a point that the curve leaves out, as one charge's electrons are changing their state there or before it, and a dash one that wasn't obtained.", "points": ["-0.86 | -3.49 | 2.682 | 5.713", "-0.70 | -2.83 | 1.471 | 4.191", "-0.51 | -2.08 | 0.656 | 3.002", "-0.33 | -1.33 | 0.227 | 2.178", "0.00 | 0.00 | 0.000 | 1.207", "0.25 | 1.02 | 0.087 | 0.704", "0.50 | 2.03 | 0.307 | 0.333", "0.75 | 3.05 | 0.617 | 0.090", "1.00 | 4.06 | (0.933) | 0.000", "1.32 | 5.35 | (1.191) | 0.174", "1.58 | 6.43 | – | 0.624", "1.85 | 7.51 | – | 1.419", "2.12 | 8.62 | – | 2.613"]}, "host_crystal": {"primitive_cell_Å": ["0.0000 5.0511 0.0000", "-0.0077 0.0000 5.0781", "5.2654 0.0000 -0.0080"], "supercell_matrix": [[-2, 1, -1], [1, -2, -1], [-1, -2, 1]], "nearest_image_Å": 12.5, "means_over_directions_in_r²SCAN": {"optical_permittivity": 4.88, "static_permittivity": 23.6, "mean_longitudinal_optical_phonon_meV": 83}, "masses_of_one_band_and_valley_in_HSE06": {"electron": {"density_of_states": 1.8, "harmonic_mean": 1.8}, "hole": {"density_of_states": 2.5, "harmonic_mean": 1.7}}}, "notes_on_the_results": {"notes_with_values_in_HSE06_unless_they_name_another_method": ["This Al_Zr–La_Hf(-1) lies 0.03 eV above the lowest that was found at that charge. The level between the two charges' lowest states is at 1.23 eV from the valence band's edge.", "Al_Zr–La_Hf(-1) is never the lowest charge (a negative U), by at least 0.31 eV: 0 and -2 are equal at 1.54 eV from the valence band's edge.", "When the lowest Al_Zr–La_Hf(-1) was given an electron, it relaxed to a state 0.07 eV above the lowest Al_Zr–La_Hf(-2)."]}, "run_times": ["HSE06 relaxation and search for lower electronic states in our DFT code, 4 runs (144 atoms): 29 to 45 s each on one H100.", "HSE06 in our DFT code: both charges' relaxations, the points of both curves, and the searches for lower electronic states (144 atoms): 217 s on one H100.", "HSE06 relaxation of the perfect supercell, and band edges in the primitive cell, in our DFT code (144 atoms): 24 s on one H200.", "HSE06 electron–phonon couplings with the band edges in our DFT code (144 atoms): 142 s on one H100.", "DD-r²SCAN in our DFT code: both charges' relaxations, the points of both curves, and the searches for lower electronic states (144 atoms): 280 s on one H100.", "DD-r²SCAN relaxation of the perfect supercell, and band edges in the primitive cell, in our DFT code (144 atoms): 24 s on one H200.", "HISS in our DFT code: both charges' relaxations, the points of both curves, and the searches for lower electronic states (144 atoms): 294 s on one H100.", "HISS relaxation of the perfect supercell, and band edges in the primitive cell, in our DFT code (144 atoms): 34 s on one H200.", "r²SCAN in our DFT code: both charges' relaxations, the points of both curves, and the searches for lower electronic states (144 atoms): 820 s on 32 vCPUs (Intel Xeon 6975P-C).", "r²SCAN relaxation of the perfect supercell, and band edges in the primitive cell, in our DFT code (144 atoms): 17 s on 32 vCPUs (AMD EPYC)."]}